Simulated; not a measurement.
{"formula": "BaPr2Sc2O7", "space_group": "P4_2/mnm", "property": "band gap", "method": {"name": "HSE06, without phonons or spin–orbit coupling", "program": "our DFT code", "known_error": "In our tests on crystals other than halides to which it gave 4 to 6 eV, HSE06 missed 14 measured band gaps by 0.4 eV on average, nearly always too narrow, and 28 edges of absorption by as much, either way."}, "notes": ["HSE06's band edges were sought on its k-mesh, at points where the ground state's bands lie at or near their edges, and where its own levels pointed to a narrower gap. So a place that symmetry doesn't fix is usually taken from those bands, and is only rough.", "Real 4f levels can lie within the gap, and absorb light below it.", "Coordinates of k are in the reciprocal axes of the conventional cell.", "The remaining notes are on the crystal's structure and ground state.", "Pr is calculated as trivalent, with its 4f electrons held in the core, so their moment and levels are left out. Its PAW file is pslibrary's, regenerated with an added f projector that was set by agreement with VASP.", "Pr's filled 4f level can really lie above the anions' bands, and narrow the gap greatly. Pr₂O₃'s measured optical gap is 3.9 eV (quoted by Boust et al., arXiv:2110.00400), while in our test HSE06 gave 5.3 with Pr's 4f shell frozen."], "structure": {"cell": {"a": 5.812, "c": 20.51}, "sites": [["Ba", "4f", 0.2408, 0.2408, 0], ["Pr", "8j", 0.2278, 0.2278, 0.1836], ["Sc", "8j", 0.2436, 0.2436, 0.3996], ["O", "4e", 0, 0, 0.0939], ["O", "4e", 0, 0, 0.3736], ["O", "4g", 0.283, 0.717, 0], ["O", "8h", 0, 0.5, 0.1116], ["O", "8j", 0.3087, 0.3087, 0.2918]], "relaxed_in": "r²SCAN", "starting_structure": "a calculated one from the Materials Project"}, "values": {"band_gap_eV": 5.18, "gap_type": "indirect", "valence_top_at": "near k = (0.28, 0.28, 0)", "conduction_bottom_at": "Γ", "least_direct_gap_eV": 5.27, "least_direct_gap_at": "Γ"}, "ground_state": {"method": "r²SCAN", "program": "our DFT code", "energy_above_hull_meV_per_atom": 0, "band_gap_eV": 4.12, "magnetic_order_without_4f_moments": "none"}, "run_times": {"this_property": ["Our DFT code, HSE06 single point with band energies (48 atoms, 16 k-points, bands at 4 k-points): 6.5 min on 32 vCPUs (AMD EPYC)."]}}